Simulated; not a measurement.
{"formula": "LiAgNpCl6", "space_group": "P-31c", "property": "band gap", "method": {"name": "HSE06, without phonons or spin–orbit coupling", "program": "dft", "known_error": "We have no test on such magnets, and in our tests on four magnetic dioxides of actinides HSE06 missed the measured gap by 0.3 eV on average."}, "notes": ["Whether the gap is direct is judged in the zone of the magnetic cell, which is twice as large as the crystal's primitive cell and folds its bands.", "Spin–orbit coupling, which is left out, splits a partly filled f shell, and may change this gap markedly.", "The remaining notes are on the crystal's structure and ground state.", "A partly filled 5f shell has several states in r²SCAN, and a calculation can end in one that is up to 0.1 eV per atom above the lowest, with another gap and another ranking of the magnetic orders.", "The ground state's moments on neptunium are the spins alone, without the orbital moments that spin–orbit coupling brings. The real moments on neptunium, and their order, may be quite different, or they may vanish.", "r²SCAN puts the filled 5f levels of neptunium too high and the empty ones too low, so the real gap may be much wider than r²SCAN's, as it was by 1.5 to 2 eV in our tests of three dioxides.", "r²SCAN+rVV10 can choose the wrong magnetic order, or give one to a crystal that really has none."], "caution": "The crystal's structure or ground state is in some doubt; see the notes after the results.", "values": {"band_gap_eV": 3.08, "gap_type": "direct", "least_direct_gap_eV": 3.08, "band_gap_with_spin_orbit_eV": null}, "structure": {"cell": {"a": 6.514, "c": 11.938}, "sites": [["Li", "2c", "1/3", "2/3", 0.25], ["Ag", "2b", 0, 0, 0], ["Np", "2d", "2/3", "1/3", 0.25], ["Cl", "12i", 0.0069, 0.3501, 0.1276]], "relaxed_in": "r²SCAN+rVV10", "starting_structure": "a calculated one from the Alexandria database"}, "ground_state": {"method": "r²SCAN+rVV10", "program": "dft", "energy_above_hull_meV_per_atom": 0, "band_gap_eV": 1.6, "band_gap_with_spin_orbit_eV": 1.46, "magnetic_order": "antiferromagnetic"}, "notes_on_the_results": {"notes": ["HSE06 with spin–orbit coupling isn't set up here for magnets. The change that the coupling makes in r²SCAN+rVV10 would leave a gap of 2.94 eV, but what it does to this partly filled shell there needn't hold in HSE06.", "The remaining notes are on the crystal's structure and ground state.", "The ground state's band edges weren't searched for again with spin–orbit coupling, so its gap with that may be too wide."]}, "run_times": {"this_property": ["HSE06 single point with band energies, 2 runs (36 atoms, 8 k-points, bands at 4 k-points, spin-polarised): 13 to 20 min each on 32 vCPUs (Intel Xeon).", "PBEsol+U single point, with its SCF unconverged, 2 runs (36 atoms, 6 k-points, spin-polarised): 4.5 to 9.3 min each on 4 vCPUs (Intel Xeon).", "PBEsol+U single point (36 atoms, 6 k-points, spin-polarised): 1.8 min on 16 vCPUs (AMD EPYC).", "PBEsol+U single point (36 atoms, 6 k-points, spin-polarised): 39 s on 4 vCPUs (Intel Xeon).", "PBEsol+U search for the lowest filling of the orbitals (36 atoms, 6 k-points, spin-polarised, light settings): 13 min on 4 vCPUs (Intel Xeon).", "Together these used 20 vCPU-hours."]}}